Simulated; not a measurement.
{"formula": "C6H8Cl4N4Pt", "space_group": "C2/c", "property": "electric field gradients and quadrupole couplings", "method": {"name": "r²SCAN+rVV10", "program": "dft", "known_error": "In our tests on 74 crystals, 83 quadrupole couplings of various elements lay typically 10% from the measured ones, and within 25% four times in five, though small ones can be far off."}, "notes": ["The gradients are for atoms at rest. Vzz is the tensor's principal value of largest size. A coupling is the size of eQVzz/h, for the isotope's tabulated quadrupole moment Q (Stone, IAEA, INDC(NDS)-0833, 2021). A site's number counts its element's sites in the structure's order.", "Spin–orbit coupling is left out, which can move the gradients at and beside Pt. In our tests it moved some heavy elements' by next to nothing, and Bi's in Bi₂Se₃ by over half.", "Our tests had no ²H, and no ¹⁴N in a molecule. Where water or a CH₃, NH₃ or NH₄ group turns, a measured coupling is an average, and can be far smaller.", "The remaining notes are on the crystal's structure and ground state.", "In a crystal of molecules, the gap in r²SCAN+rVV10 was typically 35 to 45% narrower than by G₀W₀ in our tests."], "caution": "Some of these results are doubtful; see the notes after them.", "structure": {"cell": {"a": 7.646, "b": 11.761, "c": 12.958, "beta": 94.26}, "sites": [["Pt", "4e", 0, 0.1315, 0.25], ["C", "8f", 0.0027, 0.2589, 0.4551], ["C", "8f", 0.0805, 0.3509, 0.5032], ["C", "8f", 0.1678, 0.3403, 0.3447], ["N", "8f", 0.0596, 0.2535, 0.3568], ["N", "8f", 0.1814, 0.4, 0.4324], ["H", "8f", 0.0757, 0.3835, 0.5806], ["H", "8f", 0.0861, 0.1972, 0.0169], ["H", "8f", 0.2364, 0.3593, 0.2771], ["H", "8f", 0.2367, 0.0328, 0.5552], ["Cl", "8f", 0.0726, 0.0109, 0.871], ["Cl", "8f", 0.2108, 0.6338, 0.2945]], "relaxed_in": "r²SCAN+rVV10", "starting_structure": "a measured one from the Crystallography Open Database"}, "values": {"sites": {"Pt": {"Vzz_1e21_V_per_m2": null}, "C1": {"Vzz_1e21_V_per_m2": -2.42, "asymmetry": 0.38}, "C2": {"Vzz_1e21_V_per_m2": -2.51, "asymmetry": 0.4}, "C3": {"Vzz_1e21_V_per_m2": -2.08, "asymmetry": 0.06}, "N1": {"Vzz_1e21_V_per_m2": -2.58, "asymmetry": 0.9, "isotope": "14N", "quadrupole_coupling_size_MHz": 1.28, "highest_NQR_line_MHz": 1.24}, "N2": {"Vzz_1e21_V_per_m2": -3.96, "asymmetry": 0.38, "isotope": "14N", "quadrupole_coupling_size_MHz": 1.96, "highest_NQR_line_MHz": 1.65}, "H1": {"Vzz_1e21_V_per_m2": 2.9, "asymmetry": 0.09, "isotope": "2H", "quadrupole_coupling_size_MHz": 0.201, "highest_NQR_line_MHz": 0.155}, "H2": {"Vzz_1e21_V_per_m2": 2.99, "asymmetry": 0.09, "isotope": "2H", "quadrupole_coupling_size_MHz": 0.206, "highest_NQR_line_MHz": 0.159}, "H3": {"Vzz_1e21_V_per_m2": 2.82, "asymmetry": 0.1, "isotope": "2H", "quadrupole_coupling_size_MHz": 0.195, "highest_NQR_line_MHz": 0.151}, "H4": {"Vzz_1e21_V_per_m2": 3.44, "asymmetry": 0.12, "isotope": "2H", "quadrupole_coupling_size_MHz": 0.238, "highest_NQR_line_MHz": 0.186}, "Cl1": {"Vzz_1e21_V_per_m2": 26.1, "asymmetry": 0.03, "Vzz_axis": "towards a neighbouring Pt", "isotope": "35Cl", "quadrupole_coupling_size_MHz": 51.6, "highest_NQR_line_MHz": 25.8}, "Cl2": {"Vzz_1e21_V_per_m2": 28.4, "asymmetry": 0.04, "Vzz_axis": "towards a neighbouring Pt", "isotope": "35Cl", "quadrupole_coupling_size_MHz": 56.2, "highest_NQR_line_MHz": 28.1}}}, "ground_state": {"method": "r²SCAN+rVV10", "program": "dft", "energy_above_hull_meV_per_atom": 187, "magnetic_order": "none"}, "notes_on_the_results": {"notes": ["In 10²¹ V/m², Vzz comes out as +7.34 (asymmetry 0.05) at Pt. That isn't given as a value, since it's what is left of large parts that cancel, on which our codes have disagreed.", "By Löwdin's projections, Cl1's p orbital along the axis of Vzz holds 1.55 electrons, and the two across it 1.97 each on average; Cl2's p orbital along the axis of Vzz holds 1.51 electrons, and the two across it 1.97 each on average. These counts move charge from anions to cations, so they compare only between sites with like neighbours, and to about 0.03 electron. In our tests such counts followed large changes of a gradient, but not always those of about 10%.", "Where the asymmetry is near 1, Vzz's sign and axis say little."]}, "run_times": {"this_property": ["r²SCAN+rVV10 single point with electric field gradients (46 atoms, 75 k-points): 14 s on 16 vCPUs (AMD EPYC).", "r²SCAN+rVV10 single point (46 atoms, 75 k-points): 24 s on 16 vCPUs (AMD EPYC).", "Together these used 10 vCPU-minutes."]}}